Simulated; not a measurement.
{"formula": "C20H14Br2O2", "space_group": "P-1", "property": "orbital make-up of the electronic states", "method": {"name": "r²SCAN+rVV10, with Löwdin's projections of the states", "program": "our DFT code", "known_error": "In our tests on 61 crystals, our DFT code and VASP agreed within 0.05 eV on a centre and 1 point on a share nine times in ten, but another choice of orbitals often changes a share by 10 to 60% of itself, and typically moves a centre by 0.1 eV, or by 0.3 for an early metal's d and 0.7 for a metal's p."}, "notes": ["Our DFT code projects the states on free atoms' orbitals, made orthogonal by Löwdin's method, and our own script averages over energy, so counts and shares are approximate.", "A shell's centre is the mean energy of the middle 80% of its filled states, over all its element's atoms, and its marks are the means around their 10% and 90% points. Its count includes its share of the bonds, so a formally empty shell has one too.", "What a shell has below the lowest energy that is counted, as in the 2s bands of N, O and F, is left out, so its count can be short.", "Energies are from the valence-band top, and states are counted down to −12 eV. A shell may have gaps between its marks, so its centre is a mean and needn't be a level. Weight in a distant band can pull a mark far out, and the centre too.", "The shares of the highest filled and the lowest empty state are means over any states that are degenerate with them. Those within 0.3 eV can differ, since a flatter band nearby can outweigh that state.", "The rest of the states lies in shells that aren't named, such as most elements' outer s, or in no orbital, as between the atoms.", "These states are calculated without spin–orbit coupling, which would split Br 4p.", "The remaining notes are on the crystal's structure and ground state.", "In a crystal of molecules, the gap in r²SCAN+rVV10 was typically 35 to 45% narrower than by G₀W₀ in our tests."], "values": {"filled_shells": {"C 2p": {"electrons_per_atom": 2.7, "centre_eV": -5.08, "lower_mark_eV": -9.5, "upper_mark_eV": -1.3}, "H 1s": {"electrons_per_atom": 0.7, "centre_eV": -5.72, "lower_mark_eV": -9.9, "upper_mark_eV": -2.8}, "O 2p": {"electrons_per_atom": 4.3, "centre_eV": -5.05, "lower_mark_eV": -9.7, "upper_mark_eV": -1.7}, "Br 4p": {"electrons_per_atom": 5.0, "centre_eV": -2.58, "lower_mark_eV": -5.7, "upper_mark_eV": -1.2}}, "shares_within_0.3_eV_of_the_valence_band_top_percent": {"C 2p": 72, "Br 4p": 14, "O 2p": 11, "H 1s": 1, "the rest": 2}, "shares_within_0.3_eV_of_the_conduction_band_bottom_percent": {"C 2p": 88, "O 2p": 3, "H 1s": 2, "the rest": 6}, "shares_of_the_highest_filled_state_percent": {"C 2p": 69, "Br 4p": 17, "O 2p": 12, "H 1s": 1, "the rest": 1}, "shares_of_the_lowest_empty_state_percent": {"C 2p": 86, "O 2p": 4, "H 1s": 2, "the rest": 6}}, "structure": {"cell": {"a": 6.925, "b": 10.999, "c": 10.963, "alpha": 75.78, "beta": 90.05, "gamma": 84.87}, "sites": [["C", "2i", -0.0009, 0.0402, 0.195], ["C", "2i", 0.0385, 0.1185, 0.0801], ["C", "2i", 0.0705, 0.4293, 0.6933], ["C", "2i", 0.0982, 0.4899, 0.7878], ["C", "2i", 0.1268, 0.8958, 0.3976], ["C", "2i", 0.1519, 0.9689, 0.271], ["C", "2i", 0.2183, 0.3075, 0.5463], ["C", "2i", 0.2292, 0.3636, 0.6518], ["C", "2i", 0.2269, 0.1295, 0.0379], ["C", "2i", 0.2795, 0.4875, 0.843], ["C", "2i", 0.2741, 0.8184, 0.4605], ["C", "2i", 0.2799, 0.7465, 0.5947], ["C", "2i", 0.341, 0.9766, 0.2262], ["C", "2i", 0.368, 0.2327, 0.5205], ["C", "2i", 0.379, 0.0578, 0.1123], ["C", "2i", 0.3817, 0.1732, 0.4124], ["C", "2i", 0.4116, 0.3586, 0.7097], ["C", "2i", 0.4372, 0.4211, 0.8033], ["C", "2i", 0.441, 0.788, 0.669], ["C", "2i", 0.4577, 0.799, 0.3918], ["H", "2i", -0.0111, 0.9083, 0.4422], ["H", "2i", 0.0719, 0.5677, 0.3493], ["H", "2i", 0.0881, 0.3293, 0.4868], ["H", "2i", 0.1482, 0.9672, 0.7726], ["H", "2i", 0.1397, 0.7577, 0.6383], ["H", "2i", 0.255, 0.1925, 0.9482], ["H", "2i", 0.2482, 0.1961, 0.3553], ["H", "2i", 0.2974, 0.5382, 0.9147], ["H", "2i", 0.3116, 0.646, 0.5989], ["H", "2i", 0.3833, 0.8675, 0.7049], ["H", "2i", 0.3972, 0.0706, 0.4496], ["H", "2i", 0.4188, 0.58, 0.1574], ["H", "2i", 0.4864, 0.7108, 0.7501], ["H", "2i", 0.4728, 0.9358, 0.9184], ["O", "2i", 0.4282, 0.7011, 0.3298], ["O", "2i", 0.4958, 0.9099, 0.2973], ["Br", "2i", 0.1139, 0.4137, 0.1614], ["Br", "2i", 0.1693, 0.7843, 0.0224]], "relaxed_in": "r²SCAN+rVV10", "starting_structure": "a measured one from the Crystallography Open Database"}, "ground_state": {"method": "r²SCAN+rVV10", "program": "our DFT code", "energy_above_hull_meV_per_atom": 231, "magnetic_order": "none"}, "notes_on_the_results": {"notes": ["The remaining notes are on the crystal's structure and ground state.", "Its volume ends 5% smaller than in the measured structure from which it began. The calculation leaves out thermal and zero-point expansion."]}, "run_times": {"this_property": ["Our DFT code, r²SCAN+rVV10 single point with density of states (76 atoms, 36 k-points, 288-point k-mesh for the density of states): 3.0 min on 16 vCPUs (AMD EPYC)."]}}